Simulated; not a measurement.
{"series": "Exchange of hydroxide, oxide or water for H₄SiO₄, to give W(VI) with 1 × silicate, at a net charge of q", "what_changes": "the net charge q, by protons", "about": "These values are gathered from the members' own records, and the series may have further members that aren't given here. A pair of members is compared in the methods that have both. The methods disagree on it if two put it in opposite orders, each by more than any stated margin, and it's otherwise too close to tell if one is within that margin. Signs are counted likewise. A percentage is null where the mean size is within the margin. Agreement between methods doesn't show that they're right.", "quantities": [{"quantity": "log₁₀ K of exchange, with 12 outer waters", "methods_and_checks": ["Single points in def2-TZVPD and SMD water, with any CCSD(T) in a local approximation (DLPNO) and near its basis limit, on B3LYP-D4's structures and vibrations of the lowest forms that a learned potential proposed, at 25 °C. Any CCSD(T) has ωB97M-V's outer waters. All methods share their arrangements, which scatter by about 6 kJ/mol a solute, so small differences between members may be chance. We found too few measured constants of this sort to check it. As a rough guide, this is the check of our binding constants. Against 553 binding constants that were measured, or follow from measured constants, ωB97M-V's values with 12 outer waters were 2.5 powers of ten off on average (50% of their mean size), with a mean error of +1.8.", {"for": ["q = 0", "q = −1"], "about": "The local approximation can err more for a metal's oxo ions than for other species. On seven such reactions it was within 0.04 eV of canonical CCSD(T) for four, and off by 1.0, 2.2 and 2.3 powers of ten for the rest, the last being for HMnO₄'s pKa with no outer waters, which it puts at −2.0 against the canonical −4.3 (about 50% off)."}], "members": [{"member": "q = 0", "note": "[WO₂(OH)₂(H₂O)₂] + H₄SiO₄ ⇌ [WO₂(H₃SiO₄)(OH)(H₂O)₂] + H₂O.", "ωB97M-V": 0.7, "PBE0-D3(BJ)": 0.9, "r²SCAN-D4": -0.3, "CCSD(T)": 0.8}, {"member": "q = −1", "note": "[WO₃(OH)]⁻ + H₄SiO₄ ⇌ [WO₃(H₃SiO₄)]⁻ + H₂O.", "ωB97M-V": 2.2, "PBE0-D3(BJ)": 2.5, "r²SCAN-D4": 1.5, "CCSD(T)": 2.8}, {"member": "q = −2", "note": "[WO₄]²⁻ + H₄SiO₄ ⇌ [WO₃(H₂SiO₄)(H₂O)]²⁻.", "ωB97M-V": -7.2, "PBE0-D3(BJ)": -10.3, "r²SCAN-D4": -9.0}], "agreement": {"margin": 0.5, "all methods": {"on_each_member's_sign": {"agree": 2, "disagree": 0, "too_close_to_tell": 1}, "on_each_pair's_order": {"agree": 3, "disagree": 0}}, "PBE0-D3(BJ) against ωB97M-V": {"on_each_member's_sign": {"agree": 3, "disagree": 0}, "on_each_pair's_order": {"agree": 3, "disagree": 0}, "mean_difference": -0.867, "mean_absolute_difference_as_percent_of_the_mean_size": 35.6, "mean_absolute_difference_in_changes_between_members_as_percent_of_their_mean_size": 36.2}, "r²SCAN-D4 against ωB97M-V": {"on_each_member's_sign": {"agree": 2, "disagree": 0, "too_close_to_tell": 1}, "on_each_pair's_order": {"agree": 3, "disagree": 0}, "mean_difference": -1.17, "mean_absolute_difference_as_percent_of_the_mean_size": 34.7, "mean_absolute_difference_in_changes_between_members_as_percent_of_their_mean_size": 11.7}, "CCSD(T) against ωB97M-V": {"on_each_member's_sign": {"agree": 2, "disagree": 0}, "on_each_pair's_order": {"agree": 1, "disagree": 0}, "mean_difference": 0.35, "mean_absolute_difference_as_percent_of_the_mean_size": 24.1, "mean_absolute_difference_in_changes_between_members_as_percent_of_their_mean_size": 33.3}}}, {"quantity": "log₁₀ K of exchange, with no outer waters", "methods_and_checks": ["Single points in def2-TZVPD and SMD water, with any CCSD(T) in a local approximation (DLPNO) and near its basis limit, on B3LYP-D4's structures and vibrations of the lowest forms that a learned potential proposed, at 25 °C. Each species' form was chosen by ωB97M-V, allowing for outer waters, and so needn't be its lowest without them, or in another method. We found too few measured constants of this sort to check it. As a rough guide, this is the check of our binding constants. Against 553 binding constants that were measured, or follow from measured constants, ωB97M-V's values with no outer waters were 9.3 powers of ten off on average (185% of their mean size), with a mean error of +9.3.", "The local approximation can err more for a metal's oxo ions than for other species. On seven such reactions it was within 0.04 eV of canonical CCSD(T) for four, and off by 1.0, 2.2 and 2.3 powers of ten for the rest, the last being for HMnO₄'s pKa with no outer waters, which it puts at −2.0 against the canonical −4.3 (about 50% off)."], "members": [{"member": "q = 0", "note": "[WO₂(OH)₂(H₂O)₂] + H₄SiO₄ ⇌ [WO₂(H₃SiO₄)(OH)(H₂O)₂] + H₂O.", "ωB97M-V": 1.7, "PBE0-D3(BJ)": 2.0, "r²SCAN-D4": 1.7, "LC-ωPBE-D3(BJ)": 2.2, "CCSD(T)": 1.9}, {"member": "q = −1", "note": "[WO₃(OH)]⁻ + H₄SiO₄ ⇌ [WO₃(H₃SiO₄)]⁻ + H₂O.", "ωB97M-V": 0.8, "PBE0-D3(BJ)": 1.0, "r²SCAN-D4": 0.6, "LC-ωPBE-D3(BJ)": 1.3, "CCSD(T)": 1.4}, {"member": "q = −2", "note": "[WO₄]²⁻ + H₄SiO₄ ⇌ [WO₃(H₂SiO₄)]²⁻ + H₂O.", "ωB97M-V": -3.6, "PBE0-D3(BJ)": -4.1, "r²SCAN-D4": -3.5, "LC-ωPBE-D3(BJ)": -3.4, "CCSD(T)": -3.4}], "agreement": {"margin": 0.5, "all methods": {"on_each_member's_sign": {"agree": 3, "disagree": 0}, "on_each_pair's_order": {"agree": 2, "disagree": 0, "too_close_to_tell": 1}}, "PBE0-D3(BJ) against ωB97M-V": {"on_each_member's_sign": {"agree": 3, "disagree": 0}, "on_each_pair's_order": {"agree": 3, "disagree": 0}, "mean_difference": 0.0, "mean_absolute_difference_as_percent_of_the_mean_size": 16.4, "mean_absolute_difference_in_changes_between_members_as_percent_of_their_mean_size": 15.1}, "r²SCAN-D4 against ωB97M-V": {"on_each_member's_sign": {"agree": 3, "disagree": 0}, "on_each_pair's_order": {"agree": 3, "disagree": 0}, "mean_difference": -0.0333, "mean_absolute_difference_as_percent_of_the_mean_size": 4.9, "mean_absolute_difference_in_changes_between_members_as_percent_of_their_mean_size": 5.7}, "LC-ωPBE-D3(BJ) against ωB97M-V": {"on_each_member's_sign": {"agree": 3, "disagree": 0}, "on_each_pair's_order": {"agree": 3, "disagree": 0}, "mean_difference": 0.4, "mean_absolute_difference_as_percent_of_the_mean_size": 19.7, "mean_absolute_difference_in_changes_between_members_as_percent_of_their_mean_size": 5.7}, "CCSD(T) against ωB97M-V": {"on_each_member's_sign": {"agree": 3, "disagree": 0}, "on_each_pair's_order": {"agree": 2, "disagree": 0, "too_close_to_tell": 1}, "mean_difference": 0.333, "mean_absolute_difference_as_percent_of_the_mean_size": 16.4, "mean_absolute_difference_in_changes_between_members_as_percent_of_their_mean_size": 7.5}}}, {"quantity": "the product's shortest bond from the centre to that ligand, in Å", "methods_and_checks": ["B3LYP-D4 in C-PCM water, with no outer waters. Each species' form was chosen by ωB97M-V, allowing for outer waters, and so needn't be its lowest without them, or in another method."], "members": [{"member": "q = 0", "note": "In [WO₂(H₃SiO₄)(OH)(H₂O)₂].", "B3LYP-D4": 1.948}, {"member": "q = −1", "note": "In [WO₃(H₃SiO₄)]⁻.", "B3LYP-D4": 1.906}, {"member": "q = −2", "note": "In [WO₃(H₂SiO₄)]²⁻.", "B3LYP-D4": 2.048}]}]}